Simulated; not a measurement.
{"formula": "CaPd7Au4", "space_group": "P-1", "property": "electric field gradients and quadrupole couplings", "method": {"name": "r²SCAN", "program": "dft", "known_error": "In our tests on 74 crystals, 83 quadrupole couplings of various elements lay typically 10% from the measured ones, and within 25% four times in five, though small ones can be far off."}, "notes": ["Spin–orbit coupling is left out, which can move the gradients at and beside Au. In our tests it moved some heavy elements' by next to nothing, and Bi's in Bi₂Se₃ by over half."], "caution": "Some of these results are doubtful; see the notes after them.", "structure": {"cell": {"a": 4.933, "b": 5.69, "c": 7.588, "alpha": 78.22, "beta": 71.26, "gamma": 89.8}, "sites": [["Ca", "1a", 0, 0, 0], ["Pd", "1c", 0, 0.5, 0], ["Pd", "2i", 0.1729, 0.9179, 0.3339], ["Pd", "2i", 0.3339, 0.333, 0.666], ["Pd", "2i", 0.4988, 0.2544, 0.9999], ["Au", "2i", 0.1654, 0.4226, 0.3286], ["Au", "2i", 0.338, 0.8292, 0.6651]], "relaxed_in": "r²SCAN", "starting_structure": "a calculated one from the Alexandria database"}, "values": {"sites": null}, "ground_state": {"method": "r²SCAN", "program": "dft", "energy_above_hull_meV_per_atom": 21, "magnetic_order": "none"}, "notes_on_the_results": {"notes": ["The gradients are for atoms at rest. Vzz is the tensor's principal value of largest size, in 10²¹ V/m², and η its asymmetry. C_Q is the size of eQVzz/h, for ¹⁹⁷Au, which has spin 3/2 and Q = +547 mb (Stone, IAEA, INDC(NDS)-0833, 2021). A site's number counts its element's sites in the structure's order. None is given as a value, since a gradient at Au didn't settle.", "The gradient at Au1 didn't settle, since its Vzz of about −0.68 changes by 0.36 on a coarser mesh of k-points.", "At Au2, Vzz = +9.18 along its bonds to Ca and Pd and η = 0.17, so ¹⁹⁷Au has C_Q = 121 MHz and its NQR line at 61.0 MHz.", "By Löwdin's projections, Au2's d orbitals hold 9.73 electrons, and dxy + dx²−y² − (dxz + dyz)/2 − dz² is +0.01, with z along the axis of Vzz. These counts move charge from anions to cations, so they compare only between sites with like neighbours, and to about 0.03 electron. A positive imbalance makes Vzz more positive, but uneven p orbitals, which aren't counted, often outweigh it.", "Vzz at other sites: Ca −0.75, Pd1 +8.21, Pd2 +2.83, Pd3 +2.00, Pd4 +3.90.", "At another element's site that isn't called unsure, a coarser mesh of k-points may change the gradient by up to a quarter, or by 0.04 × 10²¹ V/m² where it is small."]}, "run_times": {"this_property": ["r²SCAN single point with electric field gradients, 2 runs (12 atoms, 800 eV cutoff): 93 s (480 k-points) and 3.0 min (1,056 k-points) on 16 vCPUs (AMD EPYC).", "r²SCAN single point (12 atoms, 480 k-points): 49 s on 16 vCPUs (AMD EPYC).", "Together these used 86 vCPU-minutes."]}}